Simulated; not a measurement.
{"formula": "AuF3", "space_group": "R-3c", "property": "Bader charges", "method": {"name": "r²SCAN, with Bader's analysis of the density", "program": "our DFT code", "known_error": "In our tests on over 100 crystals, our DFT code's and VASP's mean charges of an element differed by 0.01 e in the median, and by about 0.3 e at most, in perchlorates, where our DFT code's match a calculation with all the electrons."}, "notes": ["A Bader charge is not an oxidation state: in a salt it's usually smaller, and in an alloy it also counts how the atoms share the space.", "Our own script averages the atoms' charges, and gives any maximum of the density on a bond between two like atoms of a non-metal or metalloid to those atoms.", "The values leave out spin–orbit coupling.", "The remaining notes are on the crystal's structure and ground state.", "r²SCAN can choose the wrong magnetic order, or give one to a crystal that really has none."], "caution": "The crystal's structure or ground state is in some doubt; see the notes after the results.", "structure": {"cell": {"a": 5.75, "c": 14.425}, "sites": [["Au", "6b", 0, 0, 0], ["F", "18e", 0.4402, 0, 0.25]], "relaxed_in": "r²SCAN", "starting_structure": "a calculated one from the Alexandria database"}, "values": {"mean_charges_e": {"Au": 1.68, "F": -0.56}, "mean_basin_volumes_Å3": {"Au": 14.9, "F": 15.5}}, "ground_state": {"method": "r²SCAN", "program": "our DFT code", "energy_above_hull_meV_per_atom": 115, "magnetic_order": "antiferromagnetic"}, "notes_on_the_results": {"notes": ["The basins leave out 11% of the cell, where the density is under 0.001 electrons per bohr³.", "The remaining notes are on the crystal's structure and ground state.", "The crystal lies 115 meV per atom above another structure of this formula, one from the Materials Project in space group P6_122.", "Without a U, the gap in r²SCAN of a compound with moments on an open d shell can be several times too narrow."]}, "run_times": {"this_property": ["Our DFT code, r²SCAN single point with Bader charges (8 atoms, 7×7×7 k-mesh, spin-polarised): 28 s on 4 vCPUs (AMD EPYC)."]}}